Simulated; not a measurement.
{"formula": "CsAcGeS4", "space_group": "P2_1/m", "property": "effective masses", "method": {"name": "r²SCAN+rVV10 without spin–orbit coupling or phonons, as the bare bands' conductivity masses, averaged over each edge's carriers at 300 K", "program": "The DFT code and BoltzTraP2 26.3.1", "known_error": "In our tests against HSE06 with spin–orbit coupling, r²SCAN's mean masses were 8% off for the electrons of 12 semiconductors and 13% off for the holes of nine, which were mostly too light."}, "notes": ["A carrier's mass is the harmonic mean over directions.", "The distance to the next band is the least at one k-point, among the states within 0.1 eV of the edge.", "Spin–orbit coupling on its heavy atoms can change the masses markedly.", "Coordinates of k are in the reciprocal axes of the conventional cell.", "The remaining notes are on the crystal's structure and ground state.", "The gap in r²SCAN+rVV10 is typically 20 to 30% too narrow, by our tests."], "values": {"electron_mass_mₑ": 0.79, "electron_masses_by_direction_mₑ": {"along b": 0.46, "at 19° from [10−1]": 0.84, "along [101]": 2.2}, "electron_density_of_states_mass_mₑ": 0.89, "effective_density_of_conduction_states_at_300_K_per_cm3": 2.1e+19, "conduction_bottom_at": "zone-boundary point k = (0.5, 0, 0)", "distance_to_the_next_conduction_band_eV": 0.34, "hole_mass_mₑ": 0.79, "hole_masses_by_direction_mₑ": {"along b": 0.28, "along a": 5.6, "normal to the ab plane": 32}, "hole_density_of_states_mass_mₑ": 2.3, "effective_density_of_valence_states_at_300_K_per_cm3": 8.9e+19, "valence_top_at": "Γ", "distance_to_the_next_valence_band_eV": 0.19}, "structure": {"cell": {"a": 6.736, "b": 6.817, "c": 9.495, "beta": 108.73}, "sites": [["Cs", "2e", 0.2213, 0.25, 0.4331], ["Ac", "2e", 0.2642, 0.25, 0.9515], ["Ge", "2e", 0.6985, 0.25, 0.8153], ["S", "2e", 0.8862, 0.25, 0.0569], ["S", "2e", 0.8949, 0.25, 0.6717], ["S", "4f", 0.4858, 0.5055, 0.7807]], "relaxed_in": "r²SCAN+rVV10", "starting_structure": "a calculated one from the Alexandria database"}, "ground_state": {"method": "r²SCAN+rVV10", "program": "dft", "energy_above_hull_meV_per_atom": 0, "magnetic_order": "none"}, "run_times": {"this_property": ["r²SCAN+rVV10 single point with band energies, 6 runs (14 atoms, 24 k-points): from 20 s (bands at 48 k-points) to 88 s (bands at 320 k-points) on 16 vCPUs (Intel Xeon), summing to 6.4 min.", "BoltzTraP2, band interpolation and Boltzmann transport (14 atoms, 6 bands, 717 irreducible k-points): 25 s on 4 vCPUs (AMD EPYC).", "Together these used 1.7 vCPU-hours."]}}